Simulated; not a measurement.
{"material": "amorphous La₂O₃", "defect": "Ca in place of La", "method": "These results are calculated by density functional theory, in the hybrid HSE06 unless a key names another functional. The film is modelled by 6 periodic cells, with no surface, which were chosen from 9 for a low energy and a wide gap. First the learned potential PET-MAD-S 1.6 quenched them from the melt at about 400 K/ps, with springs to keep hot anions from pairing. r²SCAN then aged each by keeping whichever of over 100 local disturbances lowered it, and r²SCAN+rVV10 relaxed it to zero stress. Plain r²SCAN then relaxed its atoms once more. Each site is a random La atom of a cell. The film only relaxes about the defect, and isn't melted or annealed with it, so an impurity that was there during growth may be bonded otherwise. Our plane-wave PAW DFT code relaxed each charge at fixed volume and spin, first in r²SCAN (500 eV) from distorted starts and from the neighbouring charges' structures, and then in HSE06 (450 eV) from the best of those, at Γ. Spin–orbit coupling and zero-point motion are left out. Charged cells have Kumagai and Oba's correction, and vertical levels that of Gake et al., both in our own code, with the film's dielectric constants from perturbation theory in r²SCAN, at Γ in one to three of its cells.", "known_error": "In our tests, mostly on vacancies, H and main-group guests in oxides and nitrides, a site's thermodynamic level in HSE06 moved by 0.05 eV in VASP at the same structures (root mean square), by 0.2 in a cell four times as large, and by 0.2 with 60% more starts, which moved a mean of six sites by 0.1. Most hardly moved, and a few by 1 eV or more. Those starts moved HSE06's vertical levels by 0.4 eV, and formation energies in both HSE06 and r²SCAN by 0.2, apart from two sites in Si₃N₄. Where we compared them, HSE06's gaps of such cells lay from about 1.5 eV under measured ones (SiO₂ and AlN) to about 1 over (Nb₂O₅), so whether a level near an edge is in a real film's gap isn't settled.", "check_against_measurements": "In HSE06, eleven vertical levels in amorphous oxides were 0.9 eV from measured absorption, photoemission and detrapping energies (root mean square), which misses our bar of 0.6, though an absorption also has the attraction that these leave out. The error in a change was 1.2 eV, against 2.1 for predicting none. HSE06's thermodynamic levels in two silicate glasses failed against redox potentials in melts: under 80% of pairs were in order, and changes were worse than predicting none. A melt compensates each charge and these cells don't, and the errors follow the defect's charge, by about 1 eV for each unit.", "definitions": "A level is the Fermi level at which two relaxed charges are equal in energy, whatever barrier lies between them. A vertical level keeps the atoms of its first charge, and has no attraction between electron and hole. Each method's edges are its own highest filled and lowest empty levels of the same cell with nothing added. They can be tail states, and they and the film's own traps can lie on the miscoordinated atoms that a fast quench leaves. U is the level at which a charge gains an electron less that at which it loses one. It is given only at sites where every carrier is on or beside the defect, and the spin on the Ca changes in both steps with no bond between anions made or broken, so its mean needn't be the difference of the mean levels. A carrier counts as spread if under about half of it lies in a sphere of 15 atoms' volume. So small a cell can't hold a shallow, hydrogen-like state. A state with no unpaired electron is spin-restricted. Each method has its own state of each charge, which is the lowest that it found, except that one with a spread carrier has to be 0.7 eV lower to count, and one with a carrier trapped elsewhere 0.5 eV. Charges that weren't tried can be lower, as the film itself can trap further carriers. A bond is any contact within 0.45 Å of the covalent radii's sum that no third atom bridges at over 80°. Formation energies have the Fermi level at the method's own valence edge, and exchange atoms with fcc Ca and double hcp La. They leave out what the glass itself gained, where undoing the defect shows a gain. If the Ca held all the change, its formal valence would be the charge plus 3. An atom's spin or share is that in its Voronoi cell.", "charges_tried": ["0", "−1"], "site": "4 of 6", "place_angstrom": [5.92, 7.7, 11.26], "bonds_of_the_La_that_was_there_in_r2scan": "O at 2.32, O at 2.36, O at 2.44, O at 2.49, O at 2.59, O at 2.77, O at 2.81 Å", "the_host_cells_atoms_by_number_of_bonds_in_r2scan": {"La": {"5": 1, "6": 29, "7": 12}, "O": {"3": 2, "4": 48, "5": 13}}, "structure_before_relaxing_made_from_the_r2scan_host": {"lattice_angstrom": [[11.757, 0.444, 0.135], [0.454, 12.668, -0.64], [0.139, -0.635, 12.331]], "positions_angstrom": {"La1": [8.71, 5.43, 1.19], "La2": [9.55, 11.95, 7.87], "La3": [7.86, 2.36, 2.75], "La4": [1.95, 3.36, 6.98], "La5": [11.93, 8.4, 2.04], "La6": [4.25, 1.99, 0.21], "La7": [7.84, 1.66, 11.31], "La8": [10.74, 0.7, 5.07], "La9": [7.96, 8.59, 8.49], "La10": [1.58, 0.22, 9.69], "La11": [5.89, 8.88, 5.01], "La12": [4.77, 3.44, 4.09], "La13": [8.48, 4.96, 9.33], "La14": [11.64, 6.86, 7.69], "La15": [9.58, 9.23, 5.08], "La16": [0.75, 4.05, 10.49], "La17": [1.77, 1.39, 3.23], "La18": [6.97, 2.6, 7.31], "La19": [8.02, 5.66, 5.15], "La20": [7.64, 12.29, 4.85], "La21": [10.27, 7.35, 11.23], "La22": [2.16, 4.77, 1.53], "La23": [5.25, -0.96, 9.1], "La24": [11.74, 10.65, 10.45], "La25": [5.3, 6.48, 2.18], "La26": [1.14, 10.42, 6.13], "La27": [3.4, 10.69, 11.77], "La28": [4.45, 4.34, 10.56], "La29": [5.99, 12.09, 1.92], "La30": [3.02, 10.23, 2.89], "La31": [3.41, 8.79, 8.27], "La32": [8.03, 10.83, 11.3], "La33": [2.44, 7.03, 4.78], "La34": [10.4, 11.67, 1.53], "La35": [8.1, 8.89, 1.88], "La36": [10.56, 2.59, 7.92], "La37": [-0.41, 4.47, 4.18], "La38": [3.42, 0.09, 6.18], "La39": [2.16, 7.85, -0.99], "La40": [11.33, 1.46, 12.9], "La41": [5.42, 6.02, 7.64], "O42": [1.22, 5.28, 5.9], "O43": [2.26, 9.37, 10.19], "O44": [12.27, 3.6, 2.28], "O45": [11.42, 0.79, 2.72], "O46": [8.13, 8.54, 11.21], "O47": [9.83, 7.42, 1.35], "O48": [8.14, 11.16, 1.25], "O49": [3.04, 2.19, 5.17], "O50": [7.15, 7.37, 3.6], "O51": [9.23, 4.46, 3.45], "O52": [9.61, 6.99, 8.87], "O53": [2.68, 3.68, -0.59], "O54": [0.21, 11.49, 8.22], "O55": [11.57, 2.82, 5.55], "O56": [4.14, 5.89, 12.44], "O57": [7.67, 10.12, 3.98], "O58": [8.8, 4.18, 7.06], "O59": [11.78, 2.26, 10.63], "O60": [3.45, 11.12, 7.32], "O61": [9.78, 4.99, 11.3], "O62": [6.14, 4.03, 8.84], "O63": [3.19, -0.22, 2.12], "O64": [0.87, 6.11, 3.08], "O65": [4.05, 6.95, 9.64], "O66": [11.14, 9.86, 0.01], "O67": [1.39, 9.01, 4.0], "O68": [4.2, 7.62, 6.37], "O69": [7.09, 7.39, 6.56], "O70": [13.69, 14.31, 7.12], "O71": [5.5, 10.52, 0.1], "O72": [5.76, 9.51, 9.17], "O73": [6.49, 4.34, 2.66], "O74": [6.12, 1.35, 4.09], "O75": [7.22, -0.28, 10.12], "O76": [0.99, 5.61, 12.44], "O77": [6.4, 1.03, 0.96], "O78": [5.87, 2.76, 11.55], "O79": [8.88, 1.02, 6.71], "O80": [3.78, -0.25, 10.81], "O81": [12.29, 7.08, 9.96], "O82": [5.61, 0.5, 7.2], "O83": [6.84, 6.63, 9.42], "O84": [1.34, 8.31, 6.98], "O85": [6.98, 7.05, 0.62], "O86": [3.42, 2.74, 2.22], "O87": [8.81, 0.43, 3.86], "O88": [9.71, -0.54, 12.38], "O89": [10.12, 6.95, 5.48], "O90": [10.69, 11.2, 5.74], "O91": [6.01, 4.39, 5.95], "O92": [0.95, -0.69, 11.87], "O93": [3.63, 5.39, 3.43], "O94": [8.66, 2.35, 9.26], "O95": [4.29, 8.31, 3.43], "O96": [7.96, 10.53, 6.83], "O97": [9.0, 3.03, 0.78], "O98": [5.02, 11.23, 4.12], "O99": [2.27, 9.46, 0.83], "O100": [10.22, 9.7, 2.94], "O101": [9.67, 10.15, 9.38], "O102": [11.62, 4.51, 8.41], "O103": [2.73, 4.11, 9.02], "O104": [1.92, 11.98, 4.32], "Ca105": [5.92, 7.7, 11.26]}}, "gap_in_hse06_ev": 4.81, "gap_in_r2scan_ev": 3.78, "levels": [{"charges": "0/−1", "above_valence_edge_in_hse06_ev": 0.85, "below_conduction_edge_in_hse06_ev": 3.96, "above_valence_edge_in_r2scan_ev": 0.27, "notes_on_hse06": ["Here the spin changes on the atoms beside the Ca, and hardly on the Ca itself."]}], "vertical_levels": [{"from_charge": "0", "to_charge": "−1", "above_valence_edge_in_hse06_ev": 2.58, "below_conduction_edge_in_hse06_ev": 2.23}, {"from_charge": "−1", "to_charge": "0", "above_valence_edge_in_hse06_ev": -0.06, "below_conduction_edge_in_hse06_ev": 4.88, "notes_on_hse06": ["Here it lies within the valence band."]}], "gained_by_the_glass_itself_in_hse06_ev": 0.05, "gained_by_the_glass_itself_in_r2scan_ev": 0.09, "states_in_hse06": [{"charge": "0", "unpaired_electrons": 1, "carriers": "on or beside the defect", "lowest_of_the_charges_tried_at_fermi_levels": "below 0.85 eV", "formation_energy_in_r2scan_ev": 3.59, "bonds_of_the_added_Ca": "O at 2.22, O at 2.27, O at 2.35, O at 2.40, O at 2.49 Å", "atoms_with_most_spin": [{"atom": "O65", "spin": 0.49, "from_the_added_atom_angstrom": 2.5, "bonds": "Ca at 2.49, La at 2.53, La at 2.54, La at 2.67, La at 2.73 Å"}, {"atom": "O83", "spin": 0.48, "from_the_added_atom_angstrom": 2.3, "bonds": "Ca at 2.27, La at 2.44, La at 2.46, La at 2.56 Å"}], "unpaired_electrons_tried_in_either_method": [1], "starts": {"HSE06": 4, "r²SCAN": 13}, "largest_force_ev_per_angstrom": 0.018, "relaxed_positions_of_atoms_that_moved_over_0.15_angstrom": {"La13": [8.33, 5.02, 9.41], "La16": [0.43, 4.09, 10.67], "La36": [10.45, 2.77, 7.81], "La41": [5.27, 5.84, 7.52], "O53": [2.64, 3.74, -0.82], "O56": [3.98, 5.7, 12.54], "O59": [11.74, 2.25, 10.79], "O60": [3.53, 10.98, 7.2], "O65": [4.31, 6.97, 9.81], "O70": [14.3, 14.37, 7.29], "O72": [5.75, 9.65, 8.96], "O83": [6.54, 6.68, 9.46], "O96": [8.15, 10.47, 6.8], "O102": [11.85, 4.48, 8.49], "O103": [3.46, 4.52, 8.34], "Ca105": [6.06, 7.8, 11.38]}}, {"charge": "−1", "unpaired_electrons": 0, "lowest_of_the_charges_tried_at_fermi_levels": "above 0.85 eV", "formation_energy_in_r2scan_ev": 3.85, "correction_included_in_hse06_ev": 0.17, "bonds_of_the_added_Ca": "O at 2.26, O at 2.34, O at 2.45, O at 2.46, O at 2.55, O at 2.68 Å", "unpaired_electrons_tried_in_either_method": [0], "starts": {"HSE06": 2, "r²SCAN": 9}, "largest_force_ev_per_angstrom": 0.03, "relaxed_positions_of_atoms_that_moved_over_0.15_angstrom": {"La3": [7.77, 2.29, 2.65], "La7": [7.81, 1.81, 11.22], "La13": [8.47, 5.13, 9.3], "La16": [0.43, 4.07, 10.69], "La31": [3.56, 8.79, 8.33], "La36": [10.52, 2.77, 7.77], "La41": [5.26, 5.83, 7.71], "O51": [9.22, 4.64, 3.43], "O53": [2.63, 3.69, -0.8], "O56": [3.89, 5.64, 12.6], "O59": [11.76, 2.24, 10.82], "O60": [3.56, 11.0, 7.24], "O62": [6.38, 4.03, 8.98], "O65": [4.11, 6.98, 9.87], "O68": [4.35, 7.58, 6.41], "O69": [7.59, 7.87, 6.24], "O70": [14.08, 14.36, 7.25], "O83": [6.87, 6.75, 9.15], "O89": [10.21, 6.89, 5.34], "O96": [7.84, 10.84, 6.92], "O102": [11.85, 4.5, 8.49], "O103": [3.54, 4.41, 8.39], "Ca105": [6.09, 7.79, 11.09]}}]}